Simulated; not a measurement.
{"series": "Capture at the (+1/0) level of Mo_In in bixbyite In₂O₃, alone and with a neighbouring defect", "what_changes": "the neighbour", "about": "These values are gathered from the members' own records, and the series may have further members that aren't given here. A pair of members is compared in the methods that have both. The methods disagree on it if two put it in opposite orders, each by more than any stated margin, and it's otherwise too close to tell if one is within that margin. Signs are counted likewise. A percentage is null where the mean size is within the margin. Agreement between methods doesn't show that they're right.", "quantities": [{"quantity": "the level above the valence band, in eV", "methods_and_checks": ["DFT, in supercells of 120 to 224 sites, with the screened hybrid HSE06, r²SCAN with 1/ε∞ of exact exchange (DD-r²SCAN), the middle-range hybrid HISS and plain r²SCAN. Each has its own band edges and its own curves, along the line between the two charges' minima. A small v is a vacancy. HSE06's levels passed their lab check, missing 55 measured ones, mostly in Si, Ge and GaN, by 0.13 eV on average (10% of the gap), while HISS's and r²SCAN's failed it. HSE06's differences within a host missed by 0.14 eV, nearly their own mean size, its only three in oxides were about 0.4 eV too shallow, and no gate oxide or silicon nitride was checked."], "members": [{"member": "Mo_In–v_In", "note": "It lies on site 1 of In's 2 kinds (6 O at a mean 2.18 Å in the crystal) and site 2 of In's 2 kinds (6 O at a mean 2.19 Å in the crystal). +1 is never the stable charge. Its own record has further notes.", "HSE06": 1.04, "DD-r²SCAN": 1.61, "HISS": 1.57, "r²SCAN": 0.39}, {"member": "Mo_In–O_i", "note": "It lies on site 2 of In's 2 kinds (6 O at a mean 2.19 Å in the crystal). It's outside the gap in r²SCAN.", "HSE06": 2.32, "DD-r²SCAN": 2.65, "HISS": 2.51, "r²SCAN": 1.81}, {"member": "Mo_In–F_i", "note": "It lies on site 2 of In's 2 kinds (6 O at a mean 2.19 Å in the crystal). It's outside the gap in r²SCAN.", "HSE06": 2.55, "DD-r²SCAN": 2.85, "HISS": 2.78, "r²SCAN": 1.97}], "agreement": {"margin": 0.03, "all methods": {"on_each_member's_sign": {"agree": 3, "disagree": 0}, "on_each_pair's_order": {"agree": 3, "disagree": 0}}, "DD-r²SCAN against HSE06": {"on_each_member's_sign": {"agree": 3, "disagree": 0}, "on_each_pair's_order": {"agree": 3, "disagree": 0}, "mean_difference": 0.4, "mean_absolute_difference_as_percent_of_the_mean_size": 20.3, "mean_absolute_difference_in_changes_between_members_as_percent_of_their_mean_size": 17.9}, "HISS against HSE06": {"on_each_member's_sign": {"agree": 3, "disagree": 0}, "on_each_pair's_order": {"agree": 3, "disagree": 0}, "mean_difference": 0.317, "mean_absolute_difference_as_percent_of_the_mean_size": 16.1, "mean_absolute_difference_in_changes_between_members_as_percent_of_their_mean_size": 22.5}, "r²SCAN against HSE06": {"on_each_member's_sign": {"agree": 3, "disagree": 0}, "on_each_pair's_order": {"agree": 3, "disagree": 0}, "mean_difference": -0.58, "mean_absolute_difference_as_percent_of_the_mean_size": 29.4, "mean_absolute_difference_in_changes_between_members_as_percent_of_their_mean_size": 9.3}}}, {"quantity": "the mean of the two charges' relaxation energies, in eV", "methods_and_checks": ["DFT, in supercells of 120 to 224 sites, with the screened hybrid HSE06, r²SCAN with 1/ε∞ of exact exchange (DD-r²SCAN), the middle-range hybrid HISS and plain r²SCAN. Each has its own band edges and its own curves, along the line between the two charges' minima. A small v is a vacancy. These missed their lab check: 20 in HSE06, mostly in GaN, were too large by 0.17 eV on average (53% of their mean), as an offset and not a factor, though changes within a host were good to 28%."], "members": [{"member": "Mo_In–v_In", "note": "It lies on site 1 of In's 2 kinds (6 O at a mean 2.18 Å in the crystal) and site 2 of In's 2 kinds (6 O at a mean 2.19 Å in the crystal). +1 is never the stable charge. Its own record has further notes.", "HSE06": 1.05, "HISS": 1.29, "r²SCAN": 0.66}, {"member": "Mo_In–O_i", "note": "It lies on site 2 of In's 2 kinds (6 O at a mean 2.19 Å in the crystal). r²SCAN's rests on an extended curve.", "HSE06": 0.83, "DD-r²SCAN": 0.88, "HISS": 0.97, "r²SCAN": 0.68}, {"member": "Mo_In–F_i", "note": "It lies on site 2 of In's 2 kinds (6 O at a mean 2.19 Å in the crystal). HSE06's and r²SCAN's rest on an extended curve.", "HSE06": 0.97, "DD-r²SCAN": 1.03, "HISS": 1.08}]}, {"quantity": "the classical barrier to capturing an electron, in eV, where the level is in the gap and the curves give one under 2.5", "methods_and_checks": ["DFT, in supercells of 120 to 224 sites, with the screened hybrid HSE06, r²SCAN with 1/ε∞ of exact exchange (DD-r²SCAN), the middle-range hybrid HISS and plain r²SCAN. Each has its own band edges and its own curves, along the line between the two charges' minima. A small v is a vacancy. These missed their lab check: half of 16 in HSE06 were 0.12 to 2.3 eV where the measured activation energy is under 0.09, so a high one doesn't show that the real capture is slow."], "members": [{"member": "Mo_In–v_In", "note": "It lies on site 1 of In's 2 kinds (6 O at a mean 2.18 Å in the crystal) and site 2 of In's 2 kinds (6 O at a mean 2.19 Å in the crystal). +1 is never the stable charge. Its own record has further notes.", "HSE06": 0.04, "DD-r²SCAN": 0.09, "HISS": 0.08, "r²SCAN": 0.04}, {"member": "Mo_In–O_i", "note": "It lies on site 2 of In's 2 kinds (6 O at a mean 2.19 Å in the crystal).", "HSE06": 0.09, "DD-r²SCAN": 0.0, "HISS": 0.0}, {"member": "Mo_In–F_i", "note": "It lies on site 2 of In's 2 kinds (6 O at a mean 2.19 Å in the crystal).", "DD-r²SCAN": 0.03, "HISS": 0.03}]}, {"quantity": "the classical barrier to capturing a hole, in eV, where the level is in the gap and the curves give one under 2.5", "methods_and_checks": ["DFT, in supercells of 120 to 224 sites, with the screened hybrid HSE06, r²SCAN with 1/ε∞ of exact exchange (DD-r²SCAN), the middle-range hybrid HISS and plain r²SCAN. Each has its own band edges and its own curves, along the line between the two charges' minima. A small v is a vacancy. These missed their lab check: half of 16 in HSE06 were 0.12 to 2.3 eV where the measured activation energy is under 0.09, so a high one doesn't show that the real capture is slow."], "members": [{"member": "Mo_In–v_In", "note": "It lies on site 1 of In's 2 kinds (6 O at a mean 2.18 Å in the crystal) and site 2 of In's 2 kinds (6 O at a mean 2.19 Å in the crystal). +1 is never the stable charge. Its own record has further notes. HSE06's, DD-r²SCAN's and HISS's rest on an extended curve.", "HSE06": 0.0, "DD-r²SCAN": 0.07, "HISS": 0.02, "r²SCAN": 0.01}, {"member": "Mo_In–O_i", "note": "It lies on site 2 of In's 2 kinds (6 O at a mean 2.19 Å in the crystal)."}, {"member": "Mo_In–F_i", "note": "It lies on site 2 of In's 2 kinds (6 O at a mean 2.19 Å in the crystal). HSE06's, DD-r²SCAN's and HISS's rest on an extended curve."}]}]}